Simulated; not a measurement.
{"property": "formation energy and charge levels of a defect in a 2D semiconductor or insulator", "host": "monolayer MoTe₂ (2H)", "formula": "MoTe2", "defect": "Pt on a site of Mo beside an adatom of H", "symbol": "Pt_Mo–H_ad", "series": ["Atoms on a site of Mo, beside an adatom of H, in monolayer MoTe₂, with what is put in changing", "Monolayers with Pt on the site of a cation beside H as an adatom, with the host changing"], "method": "Plane-wave PAW DFT in our DFT code, on a free-standing monolayer that repeats only in its plane, with no symmetry and no vibrations. r²SCAN+rVV10 made 123 rough relaxations in a cell of 36 sites at one k-point, from different sites, remade bonds, random moves and net spins, and from the lowest neutral shapes among 120 relaxations in a learned potential. The search had no starts from the learned potential PET-MAD. In 3,051 other cases its starts gave a neutral form over 0.1 eV (4% of a typical gap) below the other first starts' in 1.0%, and such a form of another defect in 2.4%. That test covered only neutral states. r²SCAN+rVV10 relaxed the lowest few at each charge in the main cell of 108 sites at Γ, and HSE06, which has no dispersion here, relaxed the lowest few of those, and each charge's shape at the next. r²SCAN+rVV10 also tried HSE06's lowest. rev-vdW-DF2 relaxed only r²SCAN+rVV10's lowest, or failing that HSE06's. Each of these three functionals has its own lattice, which is held. Forces were brought under 0.025 eV/Å. The charges from −2 to +2 were tried. The screened hybrid is a single point on HSE06's structure. It is r²SCAN with a share of exact exchange that follows the sheet's calculated screening, from 5% at short range to 100% at long range. Spin–orbit coupling is only in the values that name it, which are single points with any moment along the normal. Each listed charge's lowest state in the main cell was tested by our DFT code's search for lower electronic states. A charged cell is corrected to a lone defect by our own form of the dielectric-slab correction (after Komsa and others, Phys. Rev. X 4, 031044), with r²SCAN+rVV10's static polarisabilities and the far atoms' potentials.", "lab_check_and_known_error": "This kind missed its lab check for levels, sites and ionisation energies, and passed it for the type of doping. The levels were measured by tunnelling in Mo and W dichalcogenides on substrates, while these sheets are free, and are themselves uncertain by 0.1 to 0.35 eV. With spin–orbit shifts added, HSE06's one-electron levels missed 21 measured depths by 0.30 eV on average (14% of the gap, against a mark of 10%), mostly by being shallower, and ordered 87% of clearly different pairs rightly. Its charge transition levels missed 12 by 0.29 eV (15%), the screened hybrid's by 0.27 (14%), and both ordered only 55% rightly. HSE06 had the measured type of doping in 24 of 26 cases, and the site, shape or spin in 10 of 14, some of them measured on thicker crystals, and two hosts' ionisation energies missed by 3% on average. Before doubtful measurements were set aside those were 25 of 29, 10 of 15 and, for three hosts, 6%. No formation energy was checked against a measurement. In r²SCAN+rVV10, and mostly in Mo and W dichalcogenides, a cell about twice as large moved formation energies and levels by 0.02 eV on average (under 1% of the mean energy or gap), though a shallow carrier's can move by 0.2. In that functional VASP repeated 49 formation energies to 0.02 eV on average (0.7% of their mean size), and 99 levels to under 0.01 eV (0.3% of the gap). In 59 cases from across this kind, a search with three times the starts found an HSE06 state that was over 0.1 eV lower (4% of a typical gap) at 10 of 195 charges, by up to 0.85 eV, though at none in a Mo or W dichalcogenide.", "definitions": "A defect counts as named while its guests stay near their sites and no other atom leaves its own by most of a bond. Other defects of the same atoms, such as swaps, weren't searched in full. Charge transition levels are thermodynamic, between the lowest shapes and spins found at each charge, and include the weakly screened energy of charging a sheet in vacuum. Of the band gaps, only the screened hybrid's and G₀W₀'s have that energy too, so a level just beyond another method's edge (a negative depth) can be inside a free sheet's gap. The screened hybrid's depths can be a few tenths of an eV too large, as its gap is mostly wider than G₀W₀'s and lacks spin–orbit coupling. A substrate or a dielectric would narrow the gap, and make donors and acceptors shallower. A carrier spreads over the cell if its mean weight on the outer half of the atoms is over 60% of that on all. A charge that is only such a carrier isn't counted, and a method that doesn't hold a charge has no value for its levels. A defect that is positive at mid-gap acts as a donor, and one that is negative as an acceptor, while a neutral one may still be a deep trap. There two charges are given where a level lies within 0.1 eV, and a neutral defect's spread carrier counts as given up. The screening length is 2π times the in-plane polarisability. One-electron levels are Kohn–Sham eigenvalues above that method's valence band, aligned by the far atoms with no charge correction. They're among the ten bands on either side of the last filled one, less those that spread over the cell. Without spin or spin–orbit coupling each holds two electrons. HSE06's solid reservoirs have r²SCAN+rVV10's cells, which are scaled to its own minimum unless they hold layers, chains or molecules. In a limit that is rich in one of the host's elements, the monolayer sets the other's, and no further compound is considered. A method in which the monolayer is unstable against its elements has no such limits. Heights count from the bent sheet, and nearest atoms are in Å from the defect's middle, with z along the normal. Moments are Hirshfeld's. A small v is a vacancy.", "notes": ["HSE06 suits metals poorly, so its formation energies that rest on metallic Pt are less sure, though the levels don't rest on that. In HSE06, r²SCAN+rVV10 and rev-vdW-DF2 that metal has a cohesion of about 4.9, 6.1 and 5.9 eV an atom.", "Pt_Mo–H_ad(+1) has another spin within 0.05 eV in HSE06, so its spin is undecided.", "Pt_Mo–H_ad(+1) has opposed moments in HSE06, which favours them, so it may be a broken-symmetry stand-in for the true spin state. Its largest moment is 0.7 μB there, and 0.6 in r²SCAN+rVV10.", "Pt_Mo–H_ad(0) has another spin within 0.05 eV in HSE06, so its spin is undecided.", "Pt_Mo–H_ad(0) has opposed moments in HSE06, which favours them, so it may be a broken-symmetry stand-in for the true spin state. Its largest moment is 0.8 μB there, and 0.6 in r²SCAN+rVV10.", "Pt_Mo–H_ad(-1) has opposed moments in HSE06, which favours them, so it may be a broken-symmetry stand-in for the true spin state. Its largest moment is 0.8 μB there, and 0.0 in r²SCAN+rVV10, where a search found a state only 16 meV lower, probably with moments.", "Pt_Mo–H_ad(-2) has opposed moments in HSE06, which favours them, so it may be a broken-symmetry stand-in for the true spin state. Its largest moment is 0.8 μB there, and 0.7 in r²SCAN+rVV10.", "In r²SCAN+rVV10 the level to the charge +2 lies well inside the valence band, and isn't listed."], "host_values": {"lattice_constants_Å": {"HSE06": [3.512], "r²SCAN+rVV10": [3.54], "rev-vdW-DF2": [3.538]}, "bonds_in_HSE06_Å": {"Mo–Te": [2.7]}, "band_gap_eV": {"HSE06": 1.57, "screened hybrid": 1.9, "r²SCAN+rVV10": 1.17, "rev-vdW-DF2": 1.11, "r²SCAN+rVV10 with spin–orbit coupling": 1.04, "G₀W₀ from r²SCAN, on HSE06's structure": 1.67}, "valence_band_from_the_vacuum_eV": {"HSE06": -5.22, "screened hybrid": -5.4, "r²SCAN+rVV10": -5.08, "rev-vdW-DF2": -5.08, "r²SCAN+rVV10 with spin–orbit coupling": -4.95}, "static_screening_length_in_r²SCAN+rVV10_Å": 67.6, "carriers_trapped_by_the_perfect_sheet": {"about": "In the same cells and methods, the sheet with no defect was searched for a pair of holes or of electrons that traps itself, from joined atoms and broken bonds, and in HSE06 for a single carrier, from a few distortions. A positive depth means that they are lower trapped than in the band, and a negative one that the state is metastable. No barrier to trapping was calculated, and none of this was checked against a measurement.", "states": [{"carriers": "an electron", "structure_in_HSE06": "No bond is made or broken. The largest moment is 0.78 μB, on Mo.", "transition": "(0/-1)", "below_the_conduction_band_eV": {"HSE06": -0.06, "screened hybrid": 0.02}}, {"carriers": "two electrons", "structure_in_HSE06": "No bond is made or broken. The largest moment is 0.80 μB, on Mo.", "transition": "(0/-2)", "below_the_conduction_band_eV": {"HSE06": -0.33, "screened hybrid": -0.24}}]}, "formation_energy_eV_per_formula_unit": {"HSE06": -1.0, "r²SCAN+rVV10": -0.66, "rev-vdW-DF2": -0.53}}, "formation_energy_when_neutral_eV": {"from fcc Pt, H₂ gas and bcc Mo": {"HSE06": 1.74, "r²SCAN+rVV10": 1.96, "rev-vdW-DF2": 1.99}, "on the two limits": "They are lower bounds, since a guest's own compounds with the host's elements may form first, which can raise them by several eV.", "Mo-rich, with Pt from fcc Pt and H from H₂ gas": {"HSE06": 1.74, "r²SCAN+rVV10": 1.96, "rev-vdW-DF2": 1.99}, "Te-rich, with Pt from fcc Pt and H from H₂ gas": {"HSE06": 0.74, "r²SCAN+rVV10": 1.3, "rev-vdW-DF2": 1.46}}, "energy_to_part_it_into_its_two_neutral_defects_eV": {"HSE06": 1.58, "r²SCAN+rVV10": 1.64, "rev-vdW-DF2": 1.74}, "charge_with_the_Fermi_level_at_mid_gap": {"HSE06": "0 or -1", "screened hybrid": "0", "r²SCAN+rVV10": "0", "rev-vdW-DF2": "0"}, "charges_stable_within_the_gap": {"HSE06": [1, 0, -1], "screened hybrid": [1, 0, -1]}, "charge_transition_levels": [{"transition": "(+1/0)", "from_the_vacuum_eV": {"HSE06": -4.89, "screened hybrid": -4.82, "r²SCAN+rVV10": -4.87, "rev-vdW-DF2": -4.98, "r²SCAN+rVV10 with spin–orbit coupling": -4.85}, "above_the_valence_band_eV": {"HSE06": 0.32, "screened hybrid": 0.58, "r²SCAN+rVV10": 0.21, "rev-vdW-DF2": 0.1, "r²SCAN+rVV10 with spin–orbit coupling": 0.1}, "below_the_conduction_band_eV": {"HSE06": 1.25, "screened hybrid": 1.33, "r²SCAN+rVV10": 0.97, "rev-vdW-DF2": 1.01, "r²SCAN+rVV10 with spin–orbit coupling": 0.94}}, {"transition": "(0/-1)", "from_the_vacuum_eV": {"HSE06": -4.36, "screened hybrid": -4.29, "r²SCAN+rVV10": -4.28, "rev-vdW-DF2": -4.37, "r²SCAN+rVV10 with spin–orbit coupling": -4.26}, "above_the_valence_band_eV": {"HSE06": 0.85, "screened hybrid": 1.11, "r²SCAN+rVV10": 0.79, "rev-vdW-DF2": 0.71, "r²SCAN+rVV10 with spin–orbit coupling": 0.68}, "below_the_conduction_band_eV": {"HSE06": 0.71, "screened hybrid": 0.79, "r²SCAN+rVV10": 0.38, "rev-vdW-DF2": 0.39, "r²SCAN+rVV10 with spin–orbit coupling": 0.35}}, {"transition": "(-1/-2)", "from_the_vacuum_eV": {"HSE06": -3.31, "screened hybrid": -3.31, "r²SCAN+rVV10": -3.43, "rev-vdW-DF2": -3.34, "r²SCAN+rVV10 with spin–orbit coupling": -3.41}, "above_the_valence_band_eV": {"HSE06": 1.91, "screened hybrid": 2.09, "r²SCAN+rVV10": 1.64, "rev-vdW-DF2": 1.74, "r²SCAN+rVV10 with spin–orbit coupling": 1.53}, "below_the_conduction_band_eV": {"HSE06": -0.34, "screened hybrid": -0.19, "r²SCAN+rVV10": -0.47, "rev-vdW-DF2": -0.63, "r²SCAN+rVV10 with spin–orbit coupling": -0.5}, "notes_on_the_results": {"caution": ["In HSE06 and the screened hybrid the perfect sheet's own level for trapped electrons is deeper than this one or within 0.2 eV of it, so in this step the defect holds them little better, if at all."]}}], "agreement_of_the_methods": "HSE06, r²SCAN+rVV10 and rev-vdW-DF2 agree on the sign of the formation energy from the elements, and span 0.25 eV, or 13% of the largest. HSE06, screened hybrid, r²SCAN+rVV10 and rev-vdW-DF2 agree on its charge at mid-gap, though a level lies close to there. From the vacuum, the 4 functionals' (+1/0) levels span 0.16 eV, or 10% of HSE06's gap. From the vacuum, the 4 functionals' (0/-1) levels span 0.09 eV, or 6% of HSE06's gap. From the vacuum, the 4 functionals' (-1/-2) levels span 0.12 eV, or 8% of HSE06's gap.", "states": [{"charge": 1, "method": "HSE06", "net_spin_μB": 0, "structure": "One Pt lies 0.22 Å along the normal and 0.69 Å sideways from a site of Mo, with 5 Te at 2.60 (×2), 2.62 (×2) and 2.74 Å and 2 Mo at 3.04 Å. From it, that site's other neighbours are 1 Te at 3.57 Å. One H lies 1.35 Å beyond the sheet's outer plane of atoms, leaning from its nearest atom, with 1 Te at 1.69 Å. The Pt and the H are 5.24 Å apart.", "largest_moments_μB": ["Mo 0.72", "Mo -0.72", "Mo -0.32", "Mo 0.31", "Mo -0.16", "Mo 0.16", "Mo -0.11"], "Bader_charges_e": ["Pt -0.59", "H -0.24"], "one_electron_levels_in_the_gap_eV": {"HSE06": ["0.99: up, empty, 68% on Mo, 28% on Te", "1.15: up, empty, 59% on Mo, 34% on Te, 6% on Pt", "0.99: down, empty, 68% on Mo, 28% on Te", "1.15: down, empty, 59% on Mo, 34% on Te, 6% on Pt"], "r²SCAN+rVV10 with spin–orbit coupling": ["0.48 (×2): empty", "0.70 (×2): empty"]}, "charge_correction_eV": 0.66, "nearest_atoms": ["Pt 1.71 0.98 -0.22", "H -1.71 -0.98 3.23", "Te -0.73 -0.43 1.97", "Te -0.46 -0.27 -1.33", "Te 3.03 -0.53 -1.88", "Te 1.07 2.88 -1.88", "Te 2.90 -0.43 1.65", "Te 1.09 2.71 1.65", "Te -4.25 -0.38 1.92", "Te -2.45 -3.50 1.92", "Mo 2.87 3.79 -0.09", "Mo 4.72 0.58 -0.09", "Mo -2.54 0.66 0.17", "Mo -0.69 -2.54 0.17", "Mo -0.74 3.81 -0.02", "Mo 2.94 -2.56 -0.02", "Te 4.64 2.67 -1.84", "Te 4.61 2.66 1.69", "Te -2.41 2.75 1.86", "Te 1.18 -3.47 1.86"], "next_states_found": [{"higher_by_eV": {"HSE06": 0.0}, "net_spin_μB": 2, "structure": "One Pt lies 0.23 Å along the normal and 0.69 Å sideways from a site of Mo, with 5 Te at 2.60 (×2), 2.62 (×2) and 2.74 Å and 2 Mo at 3.04 Å. From it, that site's other neighbours are 1 Te at 3.58 Å. One H lies 1.35 Å beyond the sheet's outer plane of atoms, leaning from its nearest atom, with 1 Te at 1.69 Å. The Pt and the H are 5.25 Å apart."}]}, {"charge": 0, "method": "HSE06", "net_spin_μB": 1, "structure": "One Pt lies 0.23 Å along the normal and 0.72 Å sideways from a site of Mo, with 5 Te at 2.60 (×3), 2.62 and 2.74 Å and 2 Mo at 3.01 and 3.05 Å. From it, that site's other neighbours are 1 Te at 3.60 Å. One H lies 1.35 Å beyond the sheet's outer plane of atoms, leaning from its nearest atom, with 1 Te at 1.69 Å. The Pt and the H are 5.26 Å apart.", "largest_moments_μB": ["Mo -0.75", "Mo 0.74", "Mo 0.66", "Mo 0.28", "Mo 0.16", "Mo 0.12", "Mo -0.12"], "Bader_charges_e": ["Pt -0.59", "H -0.25"], "one_electron_levels_in_the_gap_eV": {"HSE06": ["0.18: up, filled, 65% on Mo, 31% on Te", "1.16: up, empty, 61% on Mo, 34% on Te, 5% on Pt", "0.22: down, filled, 64% on Mo, 33% on Te", "1.04: down, empty, 68% on Mo, 28% on Te", "1.34: down, empty, 56% on Mo, 36% on Te, 9% on Pt"], "r²SCAN+rVV10 with spin–orbit coupling": ["0.17: filled", "0.21: filled", "0.53: empty", "0.73: empty", "0.86: empty"]}, "nearest_atoms": ["Pt 1.73 0.97 -0.23", "H -1.73 -0.97 3.23", "Te -0.77 -0.40 1.97", "Te -0.48 -0.23 -1.31", "Te 3.03 -0.53 -1.91", "Te 1.04 2.70 1.61", "Te 1.02 2.88 -1.85", "Te 2.89 -0.42 1.65", "Te -2.49 -3.49 1.92", "Te -4.31 -0.39 1.94", "Mo 4.71 0.58 -0.10", "Mo 2.84 3.81 -0.09", "Mo -2.60 0.63 0.17", "Mo -0.73 -2.51 0.16", "Mo 2.92 -2.54 -0.03", "Te 4.61 2.68 -1.85", "Mo -0.77 3.91 -0.02", "Te 4.58 2.66 1.68", "Te 1.15 -3.44 1.84", "Te -2.44 2.76 1.84"], "next_states_found": [{"higher_by_eV": {"HSE06": 0.04}, "net_spin_μB": 3, "structure": "One Pt lies 0.23 Å along the normal and 0.71 Å sideways from a site of Mo, with 5 Te at 2.61 (×3), 2.62 and 2.75 Å and 2 Mo at 3.01 and 3.06 Å. From it, that site's other neighbours are 1 Te at 3.62 Å. One H lies 1.38 Å beyond the sheet's outer plane of atoms, leaning from its nearest atom, with 1 Te at 1.69 Å. The sheet bends by 0.1 Å across the cell. The Pt and the H are 5.29 Å apart."}, {"higher_by_eV": {"HSE06": 0.05}, "net_spin_μB": 1, "structure": "One Pt lies 0.23 Å along the normal and 0.70 Å sideways from a site of Mo, with 5 Te at 2.61 (×3), 2.62 and 2.74 Å and 2 Mo at 3.01 and 3.05 Å. From it, that site's other neighbours are 1 Te at 3.62 Å. One H lies 1.38 Å beyond the sheet's outer plane of atoms, leaning from its nearest atom, with 1 Te at 1.69 Å. The sheet bends by 0.1 Å across the cell. The Pt and the H are 5.28 Å apart. Its moments are opposed (a broken-symmetry state), so this isn't a true gap between multiplets."}]}, {"charge": -1, "method": "HSE06", "net_spin_μB": 0, "structure": "One Pt lies 0.23 Å along the normal and 0.75 Å sideways from a site of Mo, with 5 Te at 2.60 (×4) and 2.74 Å and 2 Mo at 3.02 Å. From it, that site's other neighbours are 1 Te at 3.63 Å. One H lies 1.37 Å beyond the sheet's outer plane of atoms, leaning from its nearest atom, with 1 Te at 1.69 Å. The sheet bends by 0.1 Å across the cell. The Pt and the H are 5.30 Å apart.", "largest_moments_μB": ["Mo 0.77", "Mo 0.77", "Mo -0.76", "Mo -0.76", "Mo -0.12", "Mo -0.11", "Mo -0.11"], "Bader_charges_e": ["Pt -0.58", "H -0.26"], "one_electron_levels_in_the_gap_eV": {"HSE06": ["0.11: up, filled, 68% on Mo, 30% on Te", "0.23: up, filled, 65% on Mo, 30% on Te, 5% on Pt", "1.44: up, empty, 57% on Mo, 37% on Te, 7% on Pt", "0.22: down, filled, 63% on Mo, 33% on Te", "0.27: down, filled, 64% on Mo, 34% on Te", "1.35: down, empty, 59% on Mo, 33% on Te, 8% on Pt"], "r²SCAN+rVV10 with spin–orbit coupling": ["0.25 (×2): filled", "0.35 (×2): filled", "0.97 (×2): empty"]}, "charge_correction_eV": 0.62, "nearest_atoms": ["Pt 1.73 0.99 -0.24", "H -1.73 -0.99 3.25", "Te -0.77 -0.45 1.96", "Te -0.47 -0.27 -1.29", "Te 1.01 2.88 -1.88", "Te 3.00 -0.57 -1.88", "Te 1.03 2.70 1.61", "Te 2.85 -0.46 1.61", "Te -4.32 -0.43 1.94", "Te -2.53 -3.53 1.94", "Mo 4.70 0.55 -0.10", "Mo 2.83 3.80 -0.10", "Mo -2.61 0.58 0.17", "Mo -0.81 -2.55 0.17", "Te 4.59 2.65 -1.85", "Mo -0.78 3.89 -0.02", "Mo 2.99 -2.62 -0.02", "Te 4.56 2.63 1.67", "Te -2.44 2.72 1.82", "Te 1.13 -3.47 1.82"], "next_states_found": [{"higher_by_eV": {"HSE06": 0.05}, "net_spin_μB": 2, "structure": "One Pt lies 0.23 Å along the normal and 0.74 Å sideways from a site of Mo, with 5 Te at 2.60 (×4) and 2.74 Å and 2 Mo at 3.02 Å. From it, that site's other neighbours are 1 Te at 3.65 Å. One H lies 1.38 Å beyond the sheet's outer plane of atoms, leaning from its nearest atom, with 1 Te at 1.69 Å. The sheet bends by 0.1 Å across the cell. The Pt and the H are 5.30 Å apart. Its moments are opposed (a broken-symmetry state), so this isn't a true gap between multiplets."}, {"higher_by_eV": {"HSE06": 0.1}, "net_spin_μB": 4, "structure": "One Pt lies 0.23 Å along the normal and 0.73 Å sideways from a site of Mo, with 5 Te at 2.60 (×4) and 2.75 Å and 2 Mo at 3.02 Å. From it, that site's other neighbours are 1 Te at 3.67 Å. One H lies 1.41 Å beyond the sheet's outer plane of atoms, leaning from its nearest atom, with 1 Te at 1.69 Å. The sheet bends by 0.2 Å across the cell. The Pt and the H are 5.33 Å apart."}]}, {"charge": -2, "method": "HSE06", "net_spin_μB": 1, "structure": "One Pt lies 0.21 Å along the normal and 0.81 Å sideways from a site of Mo, with 5 Te at 2.59 (×4) and 2.81 Å and 2 Mo at 3.00 Å. From it, that site's other neighbours are 1 Te at 3.66 Å. One H lies 1.38 Å beyond the sheet's outer plane of atoms, leaning from its nearest atom, with 1 Te at 1.70 Å. The Pt and the H are 5.32 Å apart.", "largest_moments_μB": ["Mo 0.82", "Mo 0.82", "Mo -0.61", "Mo -0.60", "Mo 0.18", "Mo 0.14", "Mo 0.12"], "Bader_charges_e": ["Pt -0.58", "H -0.28"], "one_electron_levels_in_the_gap_eV": {"HSE06": ["0.25: up, filled, 62% on Mo, 34% on Te", "0.30: up, filled, 63% on Mo, 34% on Te", "0.89: up, filled, 61% on Mo, 30% on Te, 9% on Pt", "0.23: down, filled, 69% on Mo, 30% on Te", "0.40: down, filled, 65% on Mo, 29% on Te, 6% on Pt", "1.49: down, empty, 60% on Mo, 34% on Te, 5% on Pt"], "r²SCAN+rVV10 with spin–orbit coupling": ["0.27 (×2): filled", "0.31: filled", "0.36: filled", "0.69: filled", "1.01: empty"]}, "charge_correction_eV": 2.56, "nearest_atoms": ["Pt 1.74 1.01 -0.22", "H -1.74 -1.01 3.26", "Te -0.82 -0.47 1.94", "Te -0.51 -0.29 -1.26", "Te 2.97 -0.57 -1.87", "Te 0.99 2.86 -1.87", "Te 1.02 2.69 1.61", "Te 2.84 -0.47 1.62", "Te -2.59 -3.55 1.95", "Te -4.37 -0.47 1.95", "Mo 4.70 0.55 -0.10", "Mo 2.83 3.80 -0.10", "Mo -0.92 -2.56 0.16", "Mo -2.68 0.48 0.16", "Te 4.57 2.64 -1.84", "Te 4.54 2.62 1.67", "Mo 2.99 -2.62 -0.03", "Mo -0.78 3.90 -0.03", "Te 1.08 -3.44 1.78", "Te -2.44 2.66 1.78"], "next_states_found": [{"higher_by_eV": {"HSE06": 0.27}, "net_spin_μB": 1, "structure": "One Pt lies 0.22 Å along the normal and 0.85 Å sideways from a site of Mo, with 5 Te at 2.59 (×4) and 2.80 Å and 2 Mo at 2.99 Å. From it, that site's other neighbours are 1 Te at 4.06 Å. One H lies 1.74 Å along the normal and 0.79 Å sideways from a site of Mo, with 1 Te at 1.69 Å. The sheet bends by 0.2 Å across the cell. The Pt and the H are 2.60 Å apart. Its moments are opposed (a broken-symmetry state), so this isn't a true gap between multiplets."}]}], "lowest_neutral_shapes_of_the_search": [{"method": "r²SCAN+rVV10, roughly, in the small cell", "above_the_lowest_eV": 0.0, "net_spin_μB": 1, "structure": "One Pt lies 0.23 Å along the normal and 0.73 Å sideways from a site of Mo, with 5 Te at 2.62 (×2), 2.63 (×2) and 2.74 Å and 2 Mo at 3.01 and 3.06 Å. From it, that site's other neighbours are 1 Te at 3.60 Å. One H lies 1.36 Å beyond the sheet's outer plane of atoms, leaning from its nearest atom, with 1 Te at 1.70 Å. The Pt and the H are 5.28 Å apart."}, {"method": "r²SCAN+rVV10, roughly, in the small cell", "above_the_lowest_eV": 0.25, "net_spin_μB": 1, "structure": "One Pt lies 0.23 Å along the normal and 0.75 Å sideways from a site of Mo, with 5 Te at 2.60 (×2), 2.63 (×2) and 2.77 Å and 2 Mo at 2.99 and 3.07 Å. From it, that site's other neighbours are 1 Te at 3.98 Å. One H lies 1.76 Å along the normal and 0.81 Å sideways from a site of Mo, with 1 Te at 1.68 Å. The Pt and the H are 2.57 Å apart."}, {"method": "r²SCAN+rVV10, roughly, in the small cell", "above_the_lowest_eV": 0.62, "net_spin_μB": 3, "structure": "One Pt lies 0.30 Å along the normal and 0.84 Å sideways from a site of Mo, with 5 Te at 2.63 (×4) and 2.70 Å and 2 Mo at 2.96 and 2.98 Å. From it, that site's other neighbours are 1 Te at 3.93 Å. One H lies 1.06 Å beyond the sheet's outer plane of atoms, in line with a site of Te along the normal, with 1 Te at 1.72 Å. Of the host's atoms, these have drawn together: Te–Te from 3.59 to 3.14 Å. The Pt and the H are 3.66 Å apart."}, {"method": "r²SCAN+rVV10, roughly, in the small cell", "above_the_lowest_eV": 0.68, "net_spin_μB": 5, "structure": "One Pt lies 0.23 Å along the normal and 0.72 Å sideways from a site of Mo, with 5 Te at 2.63 (×4) and 2.76 Å and 2 Mo at 3.02 Å. From it, that site's other neighbours are 1 Te at 3.67 Å. One H lies 1.43 Å beyond the sheet's outer plane of atoms, leaning from its nearest atom, with 1 Te at 1.70 Å. The Pt and the H are 5.33 Å apart."}], "run_times": ["r²SCAN+rVV10 single point in our DFT code (36 atoms): 14 s on 4 vCPUs (AMD EPYC).", "r²SCAN+rVV10 rough relaxations of the search, up to eight in turn, in our DFT code, 20 runs (37 atoms): 165 to 2,448 s each on 4 vCPUs (AMD EPYC 9755).", "relaxations with a learned potential, and not DFT (37 atoms): 4 s on one shared H100.", "r²SCAN+rVV10 single point in our DFT code, 6 runs (108 to 109 atoms): 46 to 418 s each on 16 vCPUs (AMD EPYC, AMD EPYC 9755).", "r²SCAN+rVV10 relaxation in our DFT code, 20 runs (109 atoms): 239 to 884 s each on 16 vCPUs (AMD EPYC 9755, Intel Xeon 6975P-C).", "HSE06 single point in our DFT code (108 atoms): 408 s on 16 vCPUs (AMD EPYC).", "HSE06 relaxation in our DFT code, 12 runs (109 atoms): 18 to 47 s each on one H100.", "HSE06 search for a lower electronic state in our DFT code, 4 runs (109 atoms): 80 to 97 s each on one H100.", "r²SCAN+rVV10 search for a lower electronic state in our DFT code, 3 runs (109 atoms): 1,188 to 1,252 s each on 16 vCPUs (AMD EPYC 9755).", "r²SCAN+rVV10 search for a lower electronic state in our DFT code, in which at least one calculation stopped for want of memory, 2 runs (109 atoms): 890 to 3,678 s each on 16 vCPUs (AMD EPYC 9755).", "r²SCAN+rVV10 search for a lower electronic state in our DFT code, 2 runs (109 atoms): 67 to 84 s each on one H100.", "screened hybrid single point in our DFT code (108 atoms): 43 s on one H200.", "screened hybrid single point with a search for a lower electronic state in our DFT code, 4 runs (109 atoms): 199 to 222 s each on one H100.", "rev-vdW-DF2 single point in our DFT code (108 atoms): 52 s on 16 vCPUs (AMD EPYC).", "rev-vdW-DF2 relaxation with a search for a lower electronic state in our DFT code, 4 runs (109 atoms): 260 to 1,206 s each on 16 vCPUs (AMD EPYC 9755).", "r²SCAN+rVV10 spin–orbit single point in our DFT code (108 atoms): 17 s on one H100.", "r²SCAN+rVV10 spin–orbit single point with a search for a lower electronic state in our DFT code, 4 runs (109 atoms): 31 to 102 s each on one H100."]}